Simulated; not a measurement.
{"material": "amorphous Al₀.₇Pr₀.₃O₁.₅ on 4H-SiC", "family": "amorphous insulators on GaN and silicon carbide", "design": {"channel": "4H-SiC", "host": "Al", "guest": "Pr", "share": 0.3, "nitrogen": 0}, "what": "one cell of amorphous Al₀.₇Pr₀.₃O₁.₅", "formula": "Al31Pr13O66", "method": "Quenched from the melt with the learned potential PET-MAD, which also gave the vibrations, and relaxed with its cell in r²SCAN (our DFT code). The gap with vibrations is from one snapshot, so its difference from the gap at rest is noisy. A gap is at Γ. It passes over one filled level for every 20 anions, and up to as many empty ones that are spread over fewer than ten atoms. Our DFT code is version 0.2.0, and VASP is version 6.6.1, in our patched build r10. PET-MAD gives forces in two ways, as the gradient of its energy and by a quicker direct prediction, which needn't agree with it. This cell was quenched with the gradient, and the glasses in the method's own check against measurements with the direct forces. The optical permittivity is from r²SCAN in VASP.", "check_against_measurements": {"summary": "Barriers for holes were compared with 18 photoemission values from three groups, mostly of simple oxides on GaN. A change of insulator within one group's values was 0.63 eV off, against 1.03 eV for predicting no change, but among the metal oxides alone it was hardly better than predicting no change. Barriers for electrons failed the same check (1.6 eV off, no better than no change), and oxynitrides, the interface's own dipole and the other properties are unchecked.", "properties": {"barrier for holes": {"bar": "missed, with an error in a change of 0.63 eV, where 0.5 was allowed and predicting no change gives 1.03", "least_change_taken_as_resolved": "0.65 eV"}}, "failed": {"barrier for electrons": "an error in a change of 1.63 eV, against a bar of 0.50 and 1.60 for predicting no change"}}, "known_limit": "Against 12 measured cases on GaN and SiC, ten of this method's conduction edges were within about 0.8 eV, as often high as low. MgO's was about 3 eV too low, and that of an oxide of Al and Ti 1.5 eV too high. So a change in the barrier for electrons between insulators was no better than predicting none. Where our DFT code holds a lanthanide's 4f shell in the core, it uses pslibrary's PAW files with an added f projector. That projector was set by agreement with VASP, so a repeat in VASP isn't wholly independent.", "caveats": ["The learned potential treated Pr as La. DFT has Pr with its 4f shell in the core, so the edges leave out any 4f levels.", "By our own rule, a cell is partly crystallised if its cations' strongest Bragg peak is over half a perfect crystal's. Glassy ones have 0.15 to 0.4 of it, and some lie between.", "The hybrid's gaps of these glasses can miss those of real films by about 2 eV either way. Silica's is 9.9 eV against a measured 8.9 (Afanas'ev and Stesmans, 2000), and MgO's barriers on GaN are 2.3 eV for holes and 0.1 for electrons, against a measured 1.2 and 2.8 (Supardan and colleagues, 2019)."], "quench_ps": 13.8, "partly_crystallised": false, "density_g_cm3": 4.416, "optical_permittivity_zz": 3.257, "gap_ev": {"r2scan": 4.403, "hse06": 5.424, "dielectric_dependent_pbe0": 6.706, "dielectric_dependent_pbe0_with_vibrations": 6.535}, "cations": {"Al": {"anions_around": 4.452, "median_bond_angstrom": 1.799}, "Pr": {"anions_around": 7.231, "median_bond_angstrom": 2.516}}, "largest_force_left_ev_angstrom": 0.025, "structure_from_learned_potential": {"lattice_angstrom": [[11.287, 0.0, 0.0], [0.0, 11.287, 0.0], [0.0, 0.0, 11.287]], "sites_fractional": [["Al", 0.4772, 0.1141, 0.8095], ["O", 0.4234, 0.8645, 0.9849], ["O", 0.1708, 0.5512, 0.3724], ["Pr", 0.0326, 0.7116, 0.7951], ["O", 0.338, 0.4603, 0.6914], ["Pr", 0.6701, 0.6764, 0.7868], ["O", 0.9478, 0.0834, 0.543], ["O", 0.1562, 0.1944, 0.5622], ["Pr", 0.8746, 0.4841, 0.0137], ["O", 0.4848, 0.6623, 0.1673], ["O", 0.7286, 0.573, 0.1573], ["O", 0.5622, 0.3418, 0.0778], ["O", 0.3554, 0.0823, 0.9152], ["Al", 0.2479, 0.325, 0.6465], ["O", 0.5388, 0.0875, 0.6615], ["Al", 0.1143, 0.5624, 0.5176], ["Pr", 0.1855, 0.0865, 0.7735], ["Pr", 0.3574, 0.6727, 0.9789], ["Pr", 0.6196, 0.3308, 0.2817], ["O", 0.3564, 0.3255, 0.5137], ["Al", 0.9451, 0.9038, 0.2245], ["O", 0.5626, 0.5885, 0.948], ["O", 0.4521, 0.6716, 0.7453], ["Pr", 0.4969, 0.4258, 0.8278], ["O", 0.5119, 0.7865, 0.4472], ["Al", 0.4334, 0.461, 0.5493], ["O", 0.0711, 0.8182, 0.259], ["Al", 0.4595, 0.0594, 0.214], ["O", 0.3231, 0.4452, 0.9775], ["Al", 0.1862, 0.4538, 0.0532], ["O", 0.7675, 0.1784, 0.8864], ["O", 0.3676, 0.8653, 0.5992], ["Pr", 0.6928, 0.8733, 0.336], ["Al", 0.6381, 0.9735, 0.6946], ["Al", 0.6132, 0.6486, 0.0836], ["O", 0.2479, 0.8266, 0.1313], ["Al", 0.7882, 0.2888, 0.775], ["Al", 0.4798, 0.7537, 0.6026], ["O", 0.8048, 0.6972, 0.3755], ["O", 0.0042, 0.5297, 0.8315], ["O", 0.5577, 0.0425, 0.0963], ["O", 0.9629, 0.575, 0.5329], ["Al", 0.0571, 0.3816, 0.8317], ["O", 0.205, 0.3831, 0.1919], ["O", 0.015, 0.0119, 0.1302], ["Al", 0.1133, 0.7452, 0.1226], ["Al", 0.2253, 0.8319, 0.5457], ["O", 0.72, 0.3954, 0.8726], ["O", 0.135, 0.4264, 0.5879], ["O", 0.1786, 0.6882, 0.5946], ["Al", 0.4476, 0.1792, 0.5625], ["Al", 0.0221, 0.958, 0.9835], ["O", 0.5699, 0.4475, 0.6297], ["Al", 0.8439, 0.0489, 0.8588], ["O", 0.225, 0.6611, 0.8202], ["O", 0.757, 0.4638, 0.3943], ["Al", 0.0888, 0.4521, 0.2812], ["O", 0.9529, 0.5123, 0.2259], ["O", 0.3863, 0.618, 0.5447], ["O", 0.4381, 0.2119, 0.2447], ["O", 0.1772, 0.2967, 0.7884], ["Al", 0.6756, 0.2735, 0.9855], ["Al", 0.7046, 0.1686, 0.5059], ["O", 0.3708, 0.2101, 0.7051], ["O", 0.0152, 0.793, 0.009], ["O", 0.86, 0.9927, 0.3153], ["Pr", 0.9518, 0.3181, 0.5411], ["O", 0.8361, 0.8076, 0.173], ["Al", 0.2002, 0.9249, 0.2627], ["Al", 0.4165, 0.9275, 0.4478], ["O", 0.5401, 0.2336, 0.889], ["O", 0.6552, 0.7973, 0.0232], ["O", 0.5845, 0.9893, 0.8492], ["O", 0.6075, 0.8255, 0.6642], ["O", 0.7125, 0.0077, 0.5216], ["Al", 0.8515, 0.6799, 0.5223], ["O", 0.8492, 0.9404, 0.9664], ["Al", 0.8546, 0.9671, 0.5829], ["Al", 0.6551, 0.5044, 0.507], ["O", 0.3661, 0.0763, 0.4748], ["Al", 0.0953, 0.0592, 0.5064], ["O", 0.8892, 0.8159, 0.5852], ["Al", 0.8224, 0.7987, 0.0206], ["O", 0.505, 0.9656, 0.3225], ["O", 0.2774, 0.8518, 0.3903], ["O", 0.786, 0.2214, 0.3813], ["O", 0.5216, 0.4928, 0.4124], ["Al", 0.302, 0.9552, 0.0213], ["O", 0.7937, 0.9865, 0.7276], ["O", 0.938, 0.3164, 0.7574], ["Al", 0.307, 0.6176, 0.6929], ["O", 0.8323, 0.6793, 0.9176], ["O", 0.787, 0.2902, 0.1047], ["O", 0.5666, 0.2254, 0.4681], ["O", 0.1651, 0.6035, 0.0912], ["Pr", 0.9166, 0.1808, 0.2333], ["O", 0.1347, 0.0446, 0.3543], ["O", 0.1733, 0.9445, 0.9348], ["Al", 0.5648, 0.9277, 0.9909], ["O", 0.7261, 0.6146, 0.5918], ["O", 0.063, 0.3802, 0.9916], ["Al", 0.8179, 0.5679, 0.2894], ["O", 0.0449, 0.3147, 0.349], ["O", 0.7583, 0.2526, 0.6278], ["O", 0.9983, 0.0627, 0.8616], ["Pr", 0.2537, 0.2271, 0.3582], ["O", 0.1358, 0.9425, 0.6005], ["Pr", 0.3797, 0.6507, 0.3331], ["Pr", 0.3845, 0.2545, 0.047], ["O", 0.3054, 0.033, 0.1684]]}, "structure_after_r2scan": {"lattice_angstrom": [[11.517, 0.105, 0.089], [0.105, 11.027, 0.04], [0.089, 0.04, 11.028]], "sites_fractional": [["Al", 0.4777, 0.1155, 0.8071], ["O", 0.427, 0.8735, 0.997], ["O", 0.182, 0.5241, 0.3714], ["Pr", 0.0314, 0.7362, 0.7888], ["O", 0.3409, 0.4498, 0.6972], ["Pr", 0.6934, 0.6606, 0.7809], ["O", 0.9431, 0.08, 0.5481], ["O", 0.1536, 0.1994, 0.5609], ["Pr", 0.8768, 0.4924, 0.0012], ["O", 0.4762, 0.6494, 0.1638], ["O", 0.7261, 0.5723, 0.1583], ["O", 0.5659, 0.3548, 0.0696], ["O", 0.3598, 0.0896, 0.9191], ["Al", 0.2493, 0.3205, 0.6511], ["O", 0.5381, 0.0783, 0.6565], ["Al", 0.117, 0.5561, 0.5146], ["Pr", 0.1891, 0.089, 0.779], ["Pr", 0.3616, 0.6813, 0.9741], ["Pr", 0.6228, 0.3342, 0.275], ["O", 0.3528, 0.3257, 0.5096], ["Al", 0.951, 0.8947, 0.2351], ["O", 0.5702, 0.6074, 0.9439], ["O", 0.4352, 0.6652, 0.7558], ["Pr", 0.5011, 0.4383, 0.8342], ["O", 0.5112, 0.7775, 0.4535], ["Al", 0.4353, 0.457, 0.5499], ["O", 0.078, 0.8108, 0.2683], ["Al", 0.4575, 0.071, 0.229], ["O", 0.3325, 0.4501, 0.9703], ["Al", 0.1907, 0.4599, 0.0342], ["O", 0.7722, 0.1808, 0.8802], ["O", 0.364, 0.8632, 0.605], ["Pr", 0.6924, 0.8687, 0.3325], ["Al", 0.6373, 0.9628, 0.6974], ["Al", 0.6093, 0.6501, 0.0903], ["O", 0.2493, 0.8344, 0.1342], ["Al", 0.7926, 0.2944, 0.7681], ["Al", 0.4731, 0.7458, 0.6133], ["O", 0.7943, 0.6932, 0.3837], ["O", 0.9683, 0.5518, 0.7929], ["O", 0.55, 0.0666, 0.1007], ["O", 0.9693, 0.5574, 0.4904], ["Al", 0.0572, 0.4101, 0.7881], ["O", 0.1939, 0.3672, 0.1683], ["O", 0.0194, 0.0078, 0.1399], ["Al", 0.1219, 0.7454, 0.1243], ["Al", 0.226, 0.8321, 0.5489], ["O", 0.7238, 0.4056, 0.8663], ["O", 0.1275, 0.4373, 0.622], ["O", 0.171, 0.6872, 0.5904], ["Al", 0.4453, 0.1736, 0.5551], ["Al", 0.0273, 0.9576, 0.9888], ["O", 0.569, 0.4568, 0.6311], ["Al", 0.8421, 0.0415, 0.861], ["O", 0.2126, 0.6552, 0.8245], ["O", 0.7609, 0.4571, 0.3886], ["Al", 0.0882, 0.4481, 0.2672], ["O", 0.9558, 0.5169, 0.2134], ["O", 0.378, 0.6128, 0.5478], ["O", 0.4357, 0.2283, 0.2529], ["O", 0.171, 0.294, 0.7931], ["Al", 0.6775, 0.2782, 0.9804], ["Al", 0.7008, 0.1626, 0.5054], ["O", 0.3667, 0.1986, 0.7003], ["O", 0.033, 0.793, 0.0031], ["O", 0.8584, 0.9847, 0.3203], ["Pr", 0.9325, 0.3273, 0.5253], ["O", 0.8546, 0.7887, 0.1812], ["Al", 0.2, 0.9256, 0.2686], ["Al", 0.4189, 0.9192, 0.4484], ["O", 0.5439, 0.2379, 0.8811], ["O", 0.6499, 0.8136, 0.0671], ["O", 0.5859, 0.9895, 0.8547], ["O", 0.6035, 0.8105, 0.672], ["O", 0.7142, 0.9968, 0.5253], ["Al", 0.862, 0.6658, 0.5212], ["O", 0.8431, 0.9547, 0.9926], ["Al", 0.8558, 0.9573, 0.5855], ["Al", 0.6583, 0.5002, 0.5042], ["O", 0.3669, 0.0727, 0.4642], ["Al", 0.0895, 0.0622, 0.5148], ["O", 0.8988, 0.8006, 0.5942], ["Al", 0.8062, 0.8099, 0.0366], ["O", 0.5083, 0.9579, 0.32], ["O", 0.2807, 0.8472, 0.3919], ["O", 0.7814, 0.2157, 0.3779], ["O", 0.5265, 0.4917, 0.4098], ["Al", 0.3058, 0.9664, 0.032], ["O", 0.79, 0.9669, 0.7345], ["O", 0.9374, 0.3227, 0.7417], ["Al", 0.2979, 0.6079, 0.6982], ["O", 0.8248, 0.6981, 0.9266], ["O", 0.7863, 0.2914, 0.1009], ["O", 0.5661, 0.2224, 0.4654], ["O", 0.186, 0.6041, 0.1033], ["Pr", 0.9126, 0.1765, 0.2286], ["O", 0.1315, 0.0427, 0.3612], ["O", 0.1778, 0.9678, 0.9508], ["Al", 0.562, 0.9398, 0.0042], ["O", 0.7512, 0.5852, 0.5963], ["O", 0.0649, 0.4253, 0.9578], ["Al", 0.8219, 0.5697, 0.2845], ["O", 0.0393, 0.31, 0.3385], ["O", 0.7543, 0.2556, 0.6217], ["O", 0.9942, 0.0333, 0.8481], ["Pr", 0.2459, 0.2268, 0.3548], ["O", 0.1355, 0.9424, 0.6108], ["Pr", 0.3725, 0.6448, 0.3338], ["Pr", 0.3914, 0.2588, 0.0495], ["O", 0.3071, 0.0449, 0.182]]}, "run_times": ["r²SCAN and HSE06 on the channel's crystal in our DFT code (8 atoms): 8 s on 16 vCPUs (Intel Xeon).", "melt and quench of the insulator on the channel with PET-MAD, 10 runs (280 atoms): 655 to 1,604 s each on 16 vCPUs (AMD EPYC, Intel Xeon).", "r²SCAN relaxation of the stack in our DFT code, 10 runs (376 atoms): 203 to 529 s each on 16 vCPUs (Intel Xeon).", "melt, quench and vibrations of the glass with PET-MAD, on its energy's gradient, 6 runs (110 atoms): 2,308 to 2,712 s each on 4 vCPUs (Intel Xeon).", "r²SCAN relaxation of the glass in our DFT code, 6 runs (110 atoms): 114 to 182 s each on 16 vCPUs (AMD EPYC).", "levels of the glass in our DFT code, once with HSE06 and twice with dielectric-dependent PBE0, 6 runs (110 atoms): 161 to 488 s each on 16 vCPUs (AMD EPYC)."]}